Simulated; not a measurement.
{"formula": "CaSn(PO4)2", "space_group": "P-3", "property": "band gap under pressure", "method": {"name": "r²SCAN, from cells of slightly less and more volume with the shape and atoms relaxed, at 0 K", "program": "dft", "known_error": "In our tests of r²SCAN on nine mostly stiff crystals without moments, the gap's dE/d ln V was on average 1.0 eV from the measured one and its dE/dP 7 meV per GPa, though a soft crystal's error per GPa can be many times that."}, "notes": ["The slopes leave out spin–orbit coupling, which can change them.", "The remaining notes are on the crystal's structure and ground state.", "The gap in r²SCAN is typically 20 to 30% too narrow, by our tests."], "caution": "The crystal's structure or ground state is in some doubt; see the notes after the results.", "values": {"gap_slope_with_pressure_meV_per_GPa": 79.8, "gap_slope_with_log_volume_eV": -4.77, "least_direct_gap_slope_with_log_volume_eV": -3.83, "hydrostatic_bulk_modulus_GPa": 59.7}, "structure": {"cell": {"a": 4.864, "c": 7.129}, "sites": [["Ca", "1a", 0, 0, 0], ["Sn", "1b", 0, 0, 0.5], ["P", "2d", "1/3", "2/3", 0.2448], ["O", "2d", "1/3", "2/3", 0.0342], ["O", "6g", 0.0607, 0.3452, 0.3171]], "relaxed_in": "r²SCAN", "starting_structure": "a calculated one from the Alexandria database"}, "ground_state": {"method": "r²SCAN", "program": "dft", "energy_above_hull_meV_per_atom": 64, "band_gap_eV": 4.63, "band_gap_with_spin_orbit_eV": 4.63, "magnetic_order": "none"}, "notes_on_the_results": {"notes": ["With 2% less and more volume (steps of 0.02 in ln V), and the shape and atoms relaxed, the pressure changes by +1.26 and −1.13 GPa, which is a bulk modulus of 59.7 GPa. Each 1% of volume changes a by 0.40% and c by 0.20%.", "The r²SCAN gap changes by +95 meV when squeezed and by −95 meV when stretched, so dE/d ln V is −4.77 eV and dE/dP is 79.8 meV per GPa.", "The least direct gap changes by +77 meV when squeezed and by −76 meV when stretched, so its dE/d ln V is −3.83 eV and its dE/dP is 64.1 meV per GPa.", "The remaining notes are on the crystal's structure and ground state.", "Another structure of this formula, one built by analogy with a form of SrSnP₂O₈, in space group C2/c, lies 63 meV per atom below the crystal."]}, "run_times": {"this_property": ["r²SCAN relaxation in a fixed cell, 7 runs (12 atoms, 288 k-points): from 5 s (2 steps) to 19 s (6 steps) on 16 vCPUs, summing to 82 s.", "r²SCAN single point with band energies, 3 runs (12 atoms): from 13 s (81 k-points, bands at 30 k-points) to 16 s (72 k-points, bands at 48 k-points) on 4 vCPUs (Intel Xeon), summing to 45 s.", "Together these used 25 vCPU-minutes."]}}